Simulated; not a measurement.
{"formula": "Hf4RhAl", "space_group": "I422", "property": "Bader charges", "method": {"name": "r²SCAN, with Bader's analysis of the density", "program": "our DFT code", "known_error": "In our tests on over 100 crystals, our DFT code's and VASP's mean charges of an element differed by 0.01 e in the median, and by about 0.3 e at most, in perchlorates, where our DFT code's match a calculation with all the electrons."}, "notes": ["A Bader charge is not an oxidation state: in a salt it's usually smaller, and in an alloy it also counts how the atoms share the space.", "Our own script averages the atoms' charges, and gives any maximum of the density on a bond between two like atoms of a non-metal or metalloid to those atoms.", "Electrons between the atoms, as in an electride, count as an atom's unless the density has a maximum there.", "The values leave out spin–orbit coupling."], "structure": {"cell": {"a": 6.663, "c": 5.275}, "sites": [["Hf", "8j", 0.3419, 0.8419, 0.25], ["Rh", "2a", 0, 0, 0], ["Al", "2b", 0, 0, 0.5]], "relaxed_in": "r²SCAN", "starting_structure": "a calculated one from the Alexandria database"}, "values": {"mean_charges_e": {"Hf": 0.77, "Rh": -2.43, "Al": -0.65}, "mean_basin_volumes_Å3": {"Hf": 18.7, "Rh": 25.0, "Al": 17.3}}, "ground_state": {"method": "r²SCAN", "program": "our DFT code", "energy_above_hull_meV_per_atom": 63, "magnetic_order": "none"}, "run_times": {"this_property": ["Our DFT code, r²SCAN single point with Bader charges (6 atoms, 768 k-points): 19 s on 4 vCPUs (AMD EPYC)."]}}